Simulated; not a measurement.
{"formula": "LiSm2OsO6", "space_group": "P2_1/c", "property": "altermagnetism and spin splitting", "method": {"name": "r²SCAN", "program": "our DFT code", "known_error": "Its classing of a given order agreed with a second analysis for all 137 antiferromagnets in our tests, so it is as sure as the calculated order and structure."}, "notes": ["These values belong to the calculated collinear order, which may well not be the real one, and another order would have others.", "The class leaves out the moments of the 4f electrons that are held in the core, and so holds only while those have no order of their own.", "The values leave out spin–orbit coupling.", "The remaining notes are on the crystal's structure and ground state.", "Sm is calculated as trivalent, with its 4f electrons held in the core, so their moment and levels are left out. Its PAW file is pslibrary's, regenerated with an added f projector that was set by agreement with VASP.", "Sm's empty 4f level may really lie below the conduction band, and narrow the gap.", "A non-collinear magnetic order, of which none was calculated, may be lower.", "With spin–orbit coupling a gap in r²SCAN is usually too narrow, so it needn't be nearer the real one than the gap without.", "The ground state's values with spin–orbit coupling are our DFT code's without it, plus the changes that VASP finds in r²SCAN, since our DFT code can't add it with our PAW files that hold 4f electrons in the core.", "The magnetic orders were compared without spin–orbit coupling, which is strong on Os, and can change which is lowest.", "r²SCAN can choose the wrong magnetic order, or give one to a crystal that really has none."], "caution": "The crystal's structure or ground state is in some doubt; see the notes after the results.", "values": {"is_altermagnet_without_4f_moments": false, "largest_spin_moment_within_a_sphere_without_4f_moments_μB": 1.34, "best_other_order_less_best_altermagnet_meV_per_magnetic_atom": -1.0}, "structure": {"cell": {"a": 5.367, "b": 5.762, "c": 9.295, "beta": 124.53}, "sites": [["Li", "2a", 0, 0, 0], ["Sm", "4e", 0.2301, 0.0739, 0.7487], ["Os", "2d", 0.5, 0, 0.5], ["O", "4e", 0.1505, 0.1835, 0.4499], ["O", "4e", 0.2669, 0.7097, 0.4442], ["O", "4e", 0.3598, 0.0347, 0.2552]], "relaxed_in": "r²SCAN", "starting_structure": "a calculated one from the Materials Project"}, "ground_state": {"method": "r²SCAN", "program": "our DFT code", "energy_above_hull_meV_per_atom": 0, "magnetic_order_without_4f_moments": "antiferromagnetic"}, "notes_on_the_results": {"notes": ["In the calculated order, spins are opposed in all of the Os–Os pairs at 5.37 Å and in half at 5.47 Å. The real crystal's pattern can be another.", "It isn't an altermagnet, since a translation takes one spin's atoms to the other's, which makes the two spins' bands the same at every k-point. Of the orders that were searched, the best altermagnet lies 1 meV per Os higher. That compares the best order of each sort on the structure and k-points of the search's rougher runs, and so leaves out what each gains by relaxing.", "The remaining notes are on the crystal's structure and ground state.", "The ground state's band edges weren't searched for again with spin–orbit coupling, so its gap with that may be too wide.", "Without a U, the gap in r²SCAN of a compound with moments on an open d shell can be several times too narrow."]}}